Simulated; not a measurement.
{"formula": "Cs3VS4", "space_group": "Pnma", "property": "orbital make-up of the electronic states", "method": {"name": "r²SCAN+rVV10, with Löwdin's projections of the states", "program": "our DFT code", "known_error": "In our tests on 61 crystals, our DFT code and VASP agreed within 0.05 eV on a centre and 1 point on a share nine times in ten, but another choice of orbitals often changes a share by 10 to 60% of itself, and typically moves a centre by 0.1 eV, or by 0.3 for an early metal's d and 0.7 for a metal's p."}, "notes": ["Our DFT code projects the states on free atoms' orbitals, made orthogonal by Löwdin's method, and our own script averages over energy, so counts and shares are approximate.", "A shell's centre is the mean energy of the middle 80% of its filled states, over all its element's atoms, and its marks are the means around their 10% and 90% points. Its count includes its share of the bonds, so a formally empty shell has one too.", "Energies are from the valence-band top, and states are counted down to −17 eV. A shell may have gaps between its marks, so its centre is a mean and needn't be a level. Weight in a distant band can pull a mark far out, and the centre too.", "The shares of the highest filled and the lowest empty state are means over any states that are degenerate with them. Those within 0.3 eV can differ, since a flatter band nearby can outweigh that state.", "The rest of the states lies in shells that aren't named, such as most elements' outer s, or in no orbital, as between the atoms. Most metals' empty p shells aren't projected on, so their neighbours' counts and shares take in part of that weight.", "The empty d shell of Cs isn't projected on, so the other atoms' shares take in part of that weight.", "These states are calculated without spin–orbit coupling, which would split Cs 5p.", "The remaining notes are on the crystal's structure and ground state.", "The gap in r²SCAN+rVV10 is typically 20 to 30% too narrow, by our tests."], "structure": {"cell": {"a": 9.702, "b": 11.416, "c": 9.687}, "sites": [["Cs", "4c", 0.1523, 0.25, 0.0913], ["Cs", "8d", 0.0425, 0.5387, 0.2926], ["V", "4c", 0.2231, 0.25, 0.5193], ["S", "4c", 0.0167, 0.25, 0.4362], ["S", "4c", 0.2122, 0.25, 0.7404], ["S", "8d", 0.1716, 0.5943, 0.9537]], "relaxed_in": "r²SCAN+rVV10", "starting_structure": "a measured one from the Crystallography Open Database"}, "values": {"filled_shells": {"Cs 5p": {"electrons_per_atom": 6.0, "centre_eV": -7.44, "lower_mark_eV": -7.9, "upper_mark_eV": -7.1}, "V 3d": {"electrons_per_atom": 3.7, "centre_eV": -1.9, "lower_mark_eV": null, "upper_mark_eV": -1.6}, "S 3p": {"electrons_per_atom": 4.9, "centre_eV": -1.31, "lower_mark_eV": -2.3, "upper_mark_eV": -0.1}}, "shares_within_0.3_eV_of_the_valence_band_top_percent": {"S 3p": 96, "the rest": 3}, "shares_within_0.3_eV_of_the_conduction_band_bottom_percent": {"V 3d": 66, "S 3p": 25, "the rest": 8}, "shares_of_the_highest_filled_state_percent": {"S 3p": 97, "the rest": 3}, "shares_of_the_lowest_empty_state_percent": {"V 3d": 68, "S 3p": 20, "the rest": 12}}, "ground_state": {"method": "r²SCAN+rVV10", "program": "our DFT code", "energy_above_hull_meV_per_atom": 0, "magnetic_order": "none"}, "notes_on_the_results": {"notes": ["Part of V 3d lies far down, among the s bands, which pull its lower mark down to −4.8 eV, so that isn't given as a value.", "The highest energy at which Cs 5p holds most of the states is −7.07 eV, and the next band begins 4.45 eV above that."]}, "run_times": {"this_property": ["Our DFT code, r²SCAN+rVV10 single point with density of states (32 atoms, 3×3×3 k-mesh, 180-point k-mesh for the density of states): 1.7 min on 16 vCPUs (AMD EPYC)."]}}